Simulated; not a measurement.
{"formula": "K3Ta3Si2O13", "space_group": "P-62m", "property": "Raman spectrum", "method": {"name": "harmonic modes at Γ, from force constants, Born charges and Raman tensors by perturbation theory in r²SCAN, with Placzek's formula for a powder's areas at 532 nm and 300 K, off resonance", "program": "The DFT code, with our own scripts for the modes, their symmetries and their areas", "known_error": "In our tests on 40 insulators, half of 110 measured Raman lines were met within 1.4%, and nine in ten within 7%; the line of largest area was the one that is measured strongest in 8 of 10 crystals (whose spectra we took from memory), and no efficiency was set against a measured one."}, "notes": ["Strongest means of largest area. Widths aren't calculated, and a narrow line may stand taller.", "Only a few kinds of bond are examined in naming a mode's motion, so it may also stretch others.", "The values leave out spin–orbit coupling.", "The remaining notes are on the crystal's structure and ground state.", "A real form can lie above another if it is made at high pressure or temperature. DFT can also misrank two forms, as r²SCAN puts rutile above anatase, and hcp Co above bcc.", "In a wide-gap oxide of Ti, V, Nb, Ta, Mo or W, the gap in r²SCAN is typically 0 to 15% below the measured edge of absorption, by our tests."], "caution": "Some of these results are doubtful; see the notes after them.", "structure": {"cell": {"a": 9.103, "c": 7.784}, "sites": [["K", "3f", 0.3953, 0, 0], ["K", "3g", 0.4015, 0, 0.5], ["Ta", "6i", 0.7629, 0, 0.2501], ["Si", "4h", "1/3", "2/3", 0.2109], ["O", "2c", "1/3", "2/3", 0], ["O", "3f", 0.7262, 0, 0], ["O", "3g", 0.7728, 0, 0.5], ["O", "6i", 0.1767, 0, 0.2314], ["O", "12l", 0.1808, 0.6948, 0.2733]], "relaxed_in": "r²SCAN", "starting_structure": "a measured one from the Crystallography Open Database"}, "values": {"lines_allowed_by_symmetry": 53, "strongest_line_cm-1": 962, "strongest_line_percent_of_area": 16, "strongest_line_efficiency_1e-9_per_cm_per_sr": 44, "total_efficiency_1e-9_per_cm_per_sr": 280, "lines": [{"frequency_cm-1": 25, "symmetry": "E″", "area_percent_of_strongest": null, "kinetic_energy_and_motion": "Ta 100%"}, {"frequency_cm-1": 74, "symmetry": "E′", "area_percent_of_strongest": 1, "kinetic_energy_and_motion": "O 53%, K 37%"}, {"frequency_cm-1": 79, "symmetry": "E″", "area_percent_of_strongest": "<1", "kinetic_energy_and_motion": "Ta 76%, O 16%"}, {"frequency_cm-1": 94, "symmetry": "E′", "area_percent_of_strongest": "<1", "kinetic_energy_and_motion": "K 54%, O 35%"}, {"frequency_cm-1": 104, "symmetry": "E′", "area_percent_of_strongest": 2, "kinetic_energy_and_motion": "K 93%"}, {"frequency_cm-1": 106, "symmetry": "A1′", "area_percent_of_strongest": 11, "kinetic_energy_and_motion": "K 96%"}, {"frequency_cm-1": 112, "symmetry": "E″", "area_percent_of_strongest": 4, "kinetic_energy_and_motion": "K 85%"}, {"frequency_cm-1": 114, "symmetry": "E′", "area_percent_of_strongest": "<1", "kinetic_energy_and_motion": "K 71%, O 24%"}, {"frequency_cm-1": 114, "symmetry": "A1′", "area_percent_of_strongest": 8, "kinetic_energy_and_motion": "K 89%"}, {"frequency_cm-1": 128, "symmetry": "E″", "area_percent_of_strongest": 1, "kinetic_energy_and_motion": "K 81%"}, {"frequency_cm-1": 132, "symmetry": "E′", "area_percent_of_strongest": 23, "kinetic_energy_and_motion": "O 45%, Ta 42%"}, {"frequency_cm-1": 148, "symmetry": "E′", "area_percent_of_strongest": 2, "kinetic_energy_and_motion": "K 52%, O 32%"}, {"frequency_cm-1": 161, "symmetry": "A1′", "area_percent_of_strongest": 7, "kinetic_energy_and_motion": "O 80%"}, {"frequency_cm-1": 172, "symmetry": "E″", "area_percent_of_strongest": 1, "kinetic_energy_and_motion": "Ta 51%, K 24%, O 20%"}, {"frequency_cm-1": 183, "symmetry": "E′", "area_percent_of_strongest": 1, "kinetic_energy_and_motion": "K 52%, O 38%"}, {"frequency_cm-1": 196, "symmetry": "A1′", "area_percent_of_strongest": 14, "kinetic_energy_and_motion": "Ta 65%, O 33%"}, {"frequency_cm-1": 203, "symmetry": "E′", "area_percent_of_strongest": "<1", "kinetic_energy_and_motion": "O 75%, Ta 20%"}, {"frequency_cm-1": 220, "symmetry": "A1′", "area_percent_of_strongest": 82, "kinetic_energy_and_motion": "O 94%"}, {"frequency_cm-1": 221, "symmetry": "E″", "area_percent_of_strongest": 1, "kinetic_energy_and_motion": "O 85%; turns Si₂O₇ groups"}, {"frequency_cm-1": 222, "symmetry": "E′", "area_percent_of_strongest": 3, "kinetic_energy_and_motion": "O 76%, Ta 17%"}, {"frequency_cm-1": 228, "symmetry": "E″", "area_percent_of_strongest": 15, "kinetic_energy_and_motion": "O 96%"}, {"frequency_cm-1": 251, "symmetry": "A1′", "area_percent_of_strongest": 22, "kinetic_energy_and_motion": "Ta 57%, O 40%"}, {"frequency_cm-1": 259, "symmetry": "E′", "area_percent_of_strongest": 17, "kinetic_energy_and_motion": "O 85%"}, {"frequency_cm-1": 267, "symmetry": "E″", "area_percent_of_strongest": 10, "kinetic_energy_and_motion": "O 73%, Ta 23%"}, {"frequency_cm-1": 274, "symmetry": "E′", "area_percent_of_strongest": 4, "kinetic_energy_and_motion": "O 60%, Ta 34%"}, {"frequency_cm-1": 282, "symmetry": "E′", "area_percent_of_strongest": 68, "kinetic_energy_and_motion": "O 76%, Ta 21%"}, {"frequency_cm-1": 296, "symmetry": "E″", "area_percent_of_strongest": 3, "kinetic_energy_and_motion": "O 95%; bends Si₂O₇ groups"}, {"frequency_cm-1": 301, "symmetry": "E′", "area_percent_of_strongest": 3, "kinetic_energy_and_motion": "O 73%, Ta 26%"}, {"frequency_cm-1": 316, "symmetry": "E′", "area_percent_of_strongest": 3, "kinetic_energy_and_motion": "O 96%"}, {"frequency_cm-1": 318, "symmetry": "E″", "area_percent_of_strongest": 2, "kinetic_energy_and_motion": "O 93%; bends Si₂O₇ groups"}, {"frequency_cm-1": 364, "symmetry": "E′", "area_percent_of_strongest": 1, "kinetic_energy_and_motion": "O 87%"}, {"frequency_cm-1": 367, "symmetry": "A1′", "area_percent_of_strongest": 6, "kinetic_energy_and_motion": "O 68%, Ta 29%"}, {"frequency_cm-1": 377, "symmetry": "E″", "area_percent_of_strongest": "<1", "kinetic_energy_and_motion": "O 84%"}, {"frequency_cm-1": 390, "symmetry": "A1′", "area_percent_of_strongest": 54, "kinetic_energy_and_motion": "O 68%, Ta 23%"}, {"frequency_cm-1": 394, "symmetry": "E′", "area_percent_of_strongest": "<1", "kinetic_energy_and_motion": "O 86%"}, {"frequency_cm-1": 414, "symmetry": "A1′", "area_percent_of_strongest": 5, "kinetic_energy_and_motion": "O 97%"}, {"frequency_cm-1": 426, "symmetry": "E′", "area_percent_of_strongest": "<1", "kinetic_energy_and_motion": "O 94%; bends Si₂O₇ groups"}, {"frequency_cm-1": 429, "symmetry": "E′", "area_percent_of_strongest": 8, "kinetic_energy_and_motion": "O 97%"}, {"frequency_cm-1": 443, "symmetry": "A1′", "area_percent_of_strongest": 26, "kinetic_energy_and_motion": "O 96%"}, {"frequency_cm-1": 502, "symmetry": "E″", "area_percent_of_strongest": 63, "kinetic_energy_and_motion": "O 83%, Si 15%; stretches Ta–O"}, {"frequency_cm-1": 508, "symmetry": "E″", "area_percent_of_strongest": 16, "kinetic_energy_and_motion": "O 64%, Si 34%; bends Si₂O₇ groups"}, {"frequency_cm-1": 518, "symmetry": "E″", "area_percent_of_strongest": 10, "kinetic_energy_and_motion": "O 62%, Si 34%; bends Si₂O₇ groups"}, {"frequency_cm-1": 527, "symmetry": "E′", "area_percent_of_strongest": 3, "kinetic_energy_and_motion": "O 57%, Si 41%; bends Si₂O₇ groups"}, {"frequency_cm-1": 554, "symmetry": "E′", "area_percent_of_strongest": "<1", "kinetic_energy_and_motion": "O 64%, Si 31%; bends Si₂O₇ groups"}, {"frequency_cm-1": 609, "symmetry": "E″", "area_percent_of_strongest": 5, "kinetic_energy_and_motion": "O 98%; stretches Ta–O"}, {"frequency_cm-1": 684, "symmetry": "A1′", "area_percent_of_strongest": 3, "kinetic_energy_and_motion": "Si 72%, O 27%; stretches Si–O symmetrically"}, {"frequency_cm-1": 749, "symmetry": "E′", "area_percent_of_strongest": 8, "kinetic_energy_and_motion": "O 88%; stretches Ta–O"}, {"frequency_cm-1": 836, "symmetry": "E″", "area_percent_of_strongest": 1, "kinetic_energy_and_motion": "O 84%, Si 15%; stretches Ta–O"}, {"frequency_cm-1": 956, "symmetry": "E″", "area_percent_of_strongest": 1, "kinetic_energy_and_motion": "O 62%, Si 38%; stretches Si–O antisymmetrically"}, {"frequency_cm-1": 962, "symmetry": "E′", "area_percent_of_strongest": 100, "kinetic_energy_and_motion": "O 62%, Si 38%; stretches Si–O antisymmetrically"}, {"frequency_cm-1": 1027, "symmetry": "A1′", "area_percent_of_strongest": 15, "kinetic_energy_and_motion": "O 89%; stretches Si–O symmetrically"}, {"frequency_cm-1": 1055, "symmetry": "E″", "area_percent_of_strongest": "<1", "kinetic_energy_and_motion": "O 77%, Si 23%; stretches Si–O antisymmetrically"}, {"frequency_cm-1": 1069, "symmetry": "E′", "area_percent_of_strongest": "<1", "kinetic_energy_and_motion": "O 71%, Si 28%; stretches Si–O antisymmetrically"}], "optical_modes_by_where_symmetry_allows_them": {"Raman": "12A1′ + 18E″", "infrared": "12A2″", "Raman and infrared": "23E′", "neither Raman nor infrared": "7A1″ + 10A2′"}, "mean_electronic_permittivity": 3.74}, "ground_state": {"method": "r²SCAN", "program": "dft", "energy_above_hull_meV_per_atom": 6, "magnetic_order": "none"}, "notes_on_the_results": {"notes": ["Its lines under 50 cm⁻¹ aren't counted among the strongest, in the shares or in the efficiencies. They lie close to the laser's own line, and their areas go nearly as the inverse square of an unsure frequency. As calculated, and in percent of the strongest line above 50 cm⁻¹, the area is 2294 at 25 cm⁻¹.", "The line at 220 cm⁻¹ is 82% as strong as the strongest, so a small error could make them change places.", "For the three strongest lines above 50 cm⁻¹, the sites with at least 15% of the kinetic energy are: O5 (61%) and Si (38%) in the E′ line at 962 cm⁻¹; O5 (56%) and O3 (27%) in the A1′ line at 220 cm⁻¹; O5 (52%), Ta (21%) and O3 (15%) in the E′ line at 282 cm⁻¹. An element's sites are numbered in the structure's order.", "The polar mode at 40 cm⁻¹ is so soft that a small error in the forces would move it far.", "Polar modes are given at their transverse frequencies, with only the Raman area that is scattered within about 15 cm⁻¹ of those. Their longitudinal and oblique waves scatter at other frequencies, up to 1113 cm⁻¹, and are left out of the lines, the total and the shares.", "A separate calculation of its harmonic spectrum, by frozen waves, found no imaginary mode at its own wavevectors.", "The remaining notes are on the crystal's structure and ground state.", "The crystal lies 6 meV per atom above another structure of this formula, one built by analogy with a form of K₃U₃Si₂O₁₃, in space group P31c."]}, "run_times": {"this_property": ["r²SCAN DFPT Γ-point phonons, permittivity and Born charges with their ground state (42 atoms, 3×3×3 k-mesh, further k-points of its own for the field's response): 2.3 min on 16 vCPUs (Intel Xeon).", "r²SCAN DFPT Raman tensors and χ⁽²⁾ with their ground state (42 atoms, 2×2×2 k-mesh, 3×3×3 k-mesh for the density and further k-points of its own for the field's response): 8.2 min on 16 vCPUs (Intel Xeon).", "Together these used 2.8 vCPU-hours."]}}